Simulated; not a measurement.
{"material": "amorphous SiO₂/largely crystalline HfO₂ with an oxide layer of 75% Al and 25% Sn", "family": "dipole layers between amorphous silica and largely crystalline hafnia", "design": {"dopant": "Sn", "codopant": "Al", "share": 75}, "added_cations_1e14_per_cm2": {"Al": 5.44, "Sn": 1.81}, "method": "Learned potentials made this structure. NEP89 quenched the two films, and PET-MAD relaxed them, and then, with every mass set to 25 u, melted the middle of the stack at 5000 K, held it at 3200 K for 4.5 ps, cooled it to 1400 K in 9 ps and then to 100 K, and relaxed it. r²SCAN at 500 eV (PAW, Γ point, dipole correction) then relaxed it for up to 12 steps, towards 0.12 eV/Å. Atoms tagged 0 stayed where the potentials put them, and those tagged 2 moved as one body. The undoped stacks' and crystalline oxides' values were calculated beforehand in the DFT code, with the same PAW files. A threshold shift is the vacuum step of a blank, which is the same stack with a layer of HfO₂, less this stack's.", "check_against_measurements": "This method missed its check: for six elements, differences between mean shifts were 0.32 V off, where 0.25 was allowed and predicting no change gives 0.44. That supports a large change's direction, and not its size. The other quantities are unchecked. Measured with Al alone, in other stacks: +40 mV for each 10¹⁴/cm² (Suarez-Segovia et al., IEEE Electron Device Letters), and +0.12 V for 0.56 nm of its oxide (Zheng et al., IEEE Transactions on Electron Devices, 2022). No measured shift was compared for Sn.", "limits": "There is no silicon channel, gate metal or fixed charge, and the layer was put at the interface by hand. The potentials have no explicit long-range electrostatics. PET-MAD's energies favour large dipoles more than r²SCAN's do, so it probably exaggerates differences between layers. The slab's free faces can set its gap. The melt's height is fixed by an assumed volume for each oxide, which the added thickness mostly repeats.", "note": "This is one small glass. Its step scatters from glass to glass by 0.6 to 1.2 V, depending on the layer, so only the mean of many is a prediction. A state's shares are as the DFT code divides it among the atoms, and another division would give other shares.", "zero_of_the_shifts": "The blank only adds HfO₂ to HfO₂, which should shift nothing, yet its vacuum step lies 0.26 ± 0.05 V from that of the stack with no layer, for an unknown cause. So the zero of these shifts is unsure by about that much, and those from the blank were mostly more negative than the measured ones. This layer's mean shift is negative from the blank and positive from the stack with no layer, so the calculation doesn't show which way it moves a threshold.", "threshold_shift_of_all_cells_V": {"mean": -0.05, "standard_error": 0.076, "cells": 117, "mean_from_the_stack_with_no_layer": 0.253}, "left_out_of_the_mean_because": "the gap was under 0.2 eV", "r2SCAN": {"vacuum_step_hafnia_less_silica_eV": -1.464, "slab_gap_eV": 0.018, "highest_filled_state_shares": {"O": 0.92, "Si": 0.0, "Hf": 0.04, "Al": 0.0, "Sn": 0.03}, "lowest_empty_state_shares": {"O": 0.62, "Si": 0.02, "Hf": 0.01, "Al": 0.0, "Sn": 0.34}, "threshold_shift_V": 0.361, "largest_force_left_eV_per_angstrom": 0.04, "dopants": {"Al": {"effective_coordination_number": 4.0, "oxygen_bond_angstrom": 1.77, "share_of_its_oxygens_on_Si": 0.4, "share_of_its_oxygens_on_Hf": 0.68}, "Sn": {"effective_coordination_number": 4.33, "oxygen_bond_angstrom": 2.043, "share_of_its_oxygens_on_Si": 0.33, "share_of_its_oxygens_on_Hf": 0.89}}, "Si_O_Si_bridges": 40, "oxygens_on_one_Si": 17, "O_O_bonds": 0}, "structure_from_the_learned_potentials": {"cell_angstrom": [10.5, 10.5, 29.0], "elements": "O Si O Si O O Si Si O Si O Si O O O O Si O O O O Si Si O O O Si O O O O O Si O O O O Si O O O O Si O O Si Si Si O O O Si O O Si O O O O O O Si Si O O O O O Si Si Si Si O O O O O Hf O Hf O Hf O O O O Hf O O O Hf O O O Hf Hf O O O O O Hf O O O Hf O O O O O Hf Hf Hf Hf Hf Hf O O Hf O O O O Hf Hf O Hf O O Hf O Hf O O O O Hf Hf Hf O O O O O Al Al O O O O Al O O Sn O O Al Al O O Sn Al O O", "tags": "110001111000001110101000011001101010100010010100000011001001111111111100121211121111221212211211111221221222122112122122212212122222111122121211111111111111111111111", "positions_angstrom": [[4.099, 6.564, 17.87], [4.812, 2.865, 13.381], [5.775, 4.204, 5.682], [0.482, 7.724, 6.325], [7.397, 4.171, 7.692], [2.998, 3.479, 9.991], [5.465, 10.458, 10.77], [6.412, 5.228, 12.61], [9.009, 1.688, 15.576], [7.151, 4.893, 6.245], [1.87, 5.605, 8.56], [2.647, 4.184, 8.571], [4.549, 8.046, 6.583], [10.038, 4.964, 7.557], [7.163, 2.625, 9.765], [5.862, 6.13, 11.316], [6.652, 6.341, 9.866], [0.224, 9.252, 5.781], [7.771, 5.229, 9.873], [6.677, 8.81, 7.696], [7.438, 4.082, 12.254], [1.114, 0.074, 6.234], [10.056, 5.0, 5.926], [2.691, 8.866, 8.486], [0.391, 0.531, 7.602], [4.29, 2.412, 14.811], [2.628, 6.073, 14.884], [0.072, 7.45, 7.901], [1.223, 1.496, 5.452], [10.208, 6.153, 10.091], [10.006, 8.054, 12.092], [8.544, 4.627, 5.421], [2.874, 9.526, 9.937], [0.797, 4.043, 5.445], [2.549, 0.612, 9.933], [3.434, 2.932, 5.736], [6.85, 10.272, 9.94], [5.918, 7.465, 7.214], [4.088, 4.281, 7.835], [10.306, 6.548, 5.443], [5.661, 10.044, 12.351], [8.363, 1.619, 7.787], [0.286, 5.98, 8.581], [9.718, 3.138, 11.229], [2.669, 10.062, 6.287], [8.735, 5.721, 14.187], [9.507, 0.617, 8.409], [7.537, 9.067, 9.042], [5.611, 6.534, 8.506], [2.092, 7.518, 6.273], [8.942, 9.605, 8.514], [4.738, 3.371, 6.639], [4.556, 1.176, 17.536], [9.988, 1.044, 9.847], [7.131, 2.637, 8.176], [1.788, 3.089, 7.699], [9.67, 5.598, 12.824], [5.706, 2.26, 7.409], [6.842, 6.506, 6.277], [10.041, 9.4, 14.748], [4.735, 1.402, 10.63], [10.436, 1.682, 11.232], [6.505, 0.392, 13.445], [7.498, 7.746, 9.941], [8.034, 10.232, 13.363], [4.468, 9.305, 10.227], [2.65, 4.751, 14.005], [10.307, 0.535, 12.328], [3.144, 1.964, 10.75], [10.401, 6.549, 11.68], [1.808, 2.898, 6.061], [3.081, 8.616, 6.921], [0.282, 3.402, 16.655], [1.986, 9.136, 23.575], [1.444, 5.912, 11.817], [5.486, 9.134, 23.571], [3.827, 9.241, 18.528], [0.163, 6.756, 19.396], [9.231, 0.202, 19.937], [3.737, 2.736, 23.137], [9.227, 2.917, 18.773], [3.838, 1.694, 19.435], [4.863, 3.33, 19.456], [1.712, 5.352, 19.614], [3.739, 4.206, 21.746], [7.239, 4.205, 21.755], [5.26, 4.725, 18.134], [1.995, 6.693, 23.519], [8.935, 8.091, 19.471], [0.236, 4.209, 21.758], [7.236, 2.732, 23.142], [8.996, 5.594, 20.035], [2.366, 8.687, 16.457], [8.986, 6.692, 23.526], [4.061, 7.519, 19.601], [1.644, 3.918, 12.541], [1.695, 5.954, 16.229], [5.991, 8.32, 19.33], [10.237, 5.536, 17.834], [1.99, 3.884, 23.567], [7.241, 1.48, 21.555], [5.769, 9.969, 18.031], [3.745, 6.734, 21.561], [0.229, 1.483, 21.56], [1.885, 2.662, 18.902], [5.489, 5.323, 22.043], [0.234, 9.454, 21.761], [7.24, 6.732, 21.564], [1.733, 7.282, 14.12], [3.735, 9.454, 21.754], [8.985, 3.883, 23.575], [0.496, 7.815, 15.694], [1.677, 4.378, 17.741], [3.738, 7.985, 23.148], [0.122, 1.651, 19.412], [0.236, 7.988, 23.155], [8.987, 5.324, 22.051], [2.022, 0.327, 19.877], [5.488, 1.44, 23.507], [7.237, 7.984, 23.151], [3.736, 1.479, 21.555], [1.501, 2.189, 11.343], [7.239, 9.452, 21.757], [5.488, 6.69, 23.521], [8.36, 10.44, 15.527], [0.235, 2.736, 23.145], [5.334, 0.387, 19.918], [5.488, 0.068, 22.038], [0.239, 6.735, 21.569], [8.985, 9.135, 23.579], [1.985, 0.071, 22.044], [5.484, 3.882, 23.568], [7.386, 6.825, 19.529], [6.234, 3.442, 16.925], [0.518, 3.029, 13.751], [0.07, 8.269, 17.694], [1.985, 1.444, 23.512], [8.985, 0.072, 22.045], [8.784, 4.243, 17.417], [1.99, 5.325, 22.045], [7.26, 5.571, 17.944], [8.983, 1.441, 23.518], [8.826, 4.362, 15.151], [5.483, 5.849, 19.945], [5.158, 4.447, 13.271], [10.036, 3.005, 15.117], [9.68, 9.562, 12.93], [6.428, 0.295, 15.064], [7.91, 9.932, 17.474], [9.356, 6.838, 15.172], [2.056, 8.7, 11.048], [8.109, 3.726, 10.728], [7.217, 6.124, 13.739], [4.055, 6.717, 15.176], [3.069, 7.364, 12.215], [3.603, 3.896, 17.12], [6.104, 1.916, 13.04], [4.748, 2.58, 16.438], [9.308, 9.581, 18.553], [1.926, 7.938, 19.587], [3.505, 2.684, 12.34], [1.83, 9.474, 18.27], [4.011, 7.837, 16.512], [0.223, 0.219, 17.917], [5.439, 8.781, 16.556]]}, "structure_after_r2SCAN": {"cell_angstrom": [10.5, 10.5, 29.0], "elements": "O Si O Si O O Si Si O Si O Si O O O O Si O O O O Si Si O O O Si O O O O O Si O O O O Si O O O O Si O O Si Si Si O O O Si O O Si O O O O O O Si Si O O O O O Si Si Si Si O O O O O Hf O Hf O Hf O O O O Hf O O O Hf O O O Hf Hf O O O O O Hf O O O Hf O O O O O Hf Hf Hf Hf Hf Hf O O Hf O O O O Hf Hf O Hf O O Hf O Hf O O O O Hf Hf Hf O O O O O Al Al O O O O Al O O Sn O O Al Al O O Sn Al O O", "tags": "110001111000001110101000011001101010100010010100000011001001111111111100121211121111221212211211111221221222122112122122212212122222111122121211111111111111111111111", "positions_angstrom": [[3.88, 6.954, 17.845], [4.764, 2.976, 13.384], [5.775, 4.204, 5.682], [0.482, 7.724, 6.325], [7.397, 4.171, 7.692], [2.967, 3.534, 10.016], [5.47, 10.513, 10.763], [6.37, 5.312, 12.592], [8.985, 1.865, 15.493], [7.151, 4.893, 6.245], [1.87, 5.605, 8.56], [2.647, 4.184, 8.571], [4.549, 8.046, 6.583], [10.038, 4.964, 7.557], [7.164, 2.631, 9.773], [5.765, 6.193, 11.3], [6.589, 6.385, 9.86], [0.224, 9.252, 5.781], [7.677, 5.234, 9.9], [6.677, 8.81, 7.696], [7.406, 4.166, 12.253], [1.114, 0.074, 6.234], [10.056, 5.0, 5.926], [2.691, 8.866, 8.486], [0.391, 0.531, 7.602], [4.207, 2.592, 14.816], [2.589, 6.291, 14.822], [0.072, 7.45, 7.901], [1.223, 1.496, 5.452], [10.13, 6.149, 10.066], [9.962, 8.161, 12.026], [8.544, 4.627, 5.421], [2.913, 9.625, 9.873], [0.797, 4.043, 5.445], [2.555, 0.694, 9.875], [3.434, 2.932, 5.736], [6.853, 10.282, 9.944], [5.918, 7.465, 7.214], [4.088, 4.281, 7.835], [10.306, 6.548, 5.443], [5.616, 10.123, 12.355], [8.363, 1.619, 7.787], [0.286, 5.98, 8.581], [9.718, 3.201, 11.261], [2.669, 10.062, 6.287], [8.676, 5.883, 14.135], [9.507, 0.617, 8.409], [7.537, 9.067, 9.042], [5.611, 6.534, 8.506], [2.092, 7.518, 6.273], [8.942, 9.605, 8.514], [4.738, 3.371, 6.639], [4.369, 1.574, 17.51], [9.972, 1.093, 9.843], [7.131, 2.637, 8.176], [1.788, 3.089, 7.699], [9.628, 5.69, 12.782], [5.706, 2.26, 7.409], [6.842, 6.506, 6.277], [9.986, 9.546, 14.719], [4.717, 1.452, 10.64], [10.414, 1.725, 11.224], [6.458, 0.505, 13.426], [7.482, 7.754, 9.956], [7.985, 10.357, 13.32], [4.475, 9.359, 10.21], [2.639, 5.067, 13.809], [10.284, 0.602, 12.334], [3.135, 2.027, 10.758], [10.294, 6.642, 11.619], [1.808, 2.898, 6.061], [3.081, 8.616, 6.921], [0.15, 3.729, 16.704], [1.796, 9.586, 23.534], [1.386, 6.06, 11.737], [5.296, 9.584, 23.53], [3.649, 9.723, 18.545], [-0.022, 7.174, 19.369], [9.029, 0.659, 19.885], [3.547, 3.186, 23.096], [9.077, 3.377, 18.778], [3.638, 2.102, 19.41], [4.635, 3.752, 19.386], [1.524, 5.766, 19.582], [3.549, 4.656, 21.705], [7.048, 4.655, 21.714], [5.101, 5.146, 18.088], [1.805, 7.143, 23.479], [8.771, 8.522, 19.444], [0.046, 4.659, 21.718], [7.045, 3.182, 23.101], [8.815, 6.019, 19.959], [2.209, 8.948, 16.443], [8.795, 7.142, 23.486], [3.875, 7.945, 19.577], [1.577, 3.986, 12.506], [1.575, 6.201, 16.083], [5.796, 8.75, 19.266], [10.13, 5.992, 17.73], [1.8, 4.335, 23.526], [7.05, 1.93, 21.515], [5.595, 10.377, 17.955], [3.554, 7.184, 21.52], [0.038, 1.933, 21.52], [1.738, 3.072, 18.889], [5.299, 5.773, 22.002], [0.044, 9.904, 21.72], [7.049, 7.182, 21.524], [1.756, 7.55, 14.013], [3.544, 9.904, 21.714], [8.794, 4.333, 23.534], [0.374, 8.006, 15.765], [1.534, 4.751, 17.758], [3.547, 8.435, 23.107], [-0.054, 2.064, 19.386], [0.046, 8.438, 23.114], [8.796, 5.774, 22.01], [1.812, 0.746, 19.833], [5.297, 1.89, 23.466], [7.046, 8.434, 23.11], [3.545, 1.929, 21.514], [1.485, 2.209, 11.374], [7.048, 9.902, 21.716], [5.297, 7.14, 23.48], [8.324, 10.632, 15.496], [0.044, 3.186, 23.104], [5.199, 0.823, 19.876], [5.297, 0.518, 21.997], [0.048, 7.185, 21.528], [8.794, 9.586, 23.538], [1.794, 0.522, 22.003], [5.293, 4.332, 23.527], [7.2, 7.268, 19.497], [6.058, 3.835, 16.896], [0.545, 3.252, 13.86], [-0.136, 8.662, 17.613], [1.794, 1.894, 23.471], [8.794, 0.522, 22.004], [8.648, 4.693, 17.431], [1.799, 5.775, 22.004], [7.091, 6.003, 17.897], [8.792, 1.891, 23.477], [8.731, 4.576, 15.149], [5.303, 6.283, 19.888], [5.136, 4.556, 13.294], [9.965, 3.236, 15.182], [9.612, 9.655, 12.928], [6.398, 0.455, 15.039], [7.735, 10.291, 17.438], [9.297, 7.038, 15.057], [2.081, 8.876, 11.075], [8.078, 3.734, 10.744], [7.173, 6.283, 13.646], [3.995, 6.963, 15.155], [2.791, 7.464, 12.236], [3.444, 4.312, 17.024], [6.038, 2.025, 13.014], [4.581, 2.97, 16.429], [9.117, 10.009, 18.538], [1.743, 8.355, 19.512], [3.469, 2.791, 12.34], [1.664, 9.893, 18.216], [3.845, 8.14, 16.457], [0.048, 0.607, 17.886], [5.211, 9.151, 16.527]]}, "run_times": ["melt and quench of 2 cells with the learned potential PET-MAD, 64 runs (165 atoms): 2,051 to 6,573 s each on 4 vCPUs (AMD EPYC, Intel Xeon).", "r²SCAN relaxation, 127 runs (165 atoms): 98 to 1,062 s each on 16 vCPUs (AMD EPYC, Intel Xeon).", "HSE06 single point, 3 runs (165 atoms): 389 to 684 s each on 16 vCPUs (AMD EPYC)."]}